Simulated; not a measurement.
{"formula": "BaTa2O3(PO4)2", "space_group": "R-3m", "property": "large polarons", "method": {"name": "r²SCAN, by Fröhlich's model and Feynman's solution of it, from the band masses, the Born charges and the vibrations at Γ", "program": "dft", "known_error": "In our tests on six simple semiconductors and halides, the electrons' coupling lay within 20% of the value that follows from measurements in five (listed by Devreese, arXiv:cond-mat/0004497) and was half of it in CuCl (whose measured phonon we took from memory), and holes, edges of d or f bands and compounds of Pb, Bi or Po weren't tested."}, "notes": ["Spin–orbit coupling is left out. Where an edge is made of the levels of Ta, other than s levels, it can change that carrier's mass severalfold, and the other values change with the mass.", "Masses are in electron masses, at the polar phonons' energy from each band edge, and α is the Fröhlich coupling. The model leaves out short-range forces, which can trap a carrier whatever its α.", "The remaining notes are on the crystal's structure and ground state.", "In a wide-gap oxide of Ti, V, Nb, Ta, Mo or W, the gap in r²SCAN is typically 0 to 15% below the measured edge of absorption, by our tests."], "caution": "Some of these results are doubtful; see the notes after them.", "structure": {"cell": {"a": 5.29, "c": 29.153}, "sites": [["Ba", "3a", 0, 0, 0], ["Ta", "6c", 0, 0, 0.1292], ["P", "6c", 0, 0, 0.3997], ["O", "6c", 0, 0, 0.3481], ["O", "9d", 0.5, 0, 0.5], ["O", "18h", 0.1588, 0.8412, 0.5819]], "relaxed_in": "r²SCAN", "starting_structure": "a calculated one, made by putting other elements into a structure from the Materials Project or the Crystallography Open Database and relaxing it with the learned potential PET-OMat"}, "values": {"electron_frohlich_coupling": null, "electron_polaron_binding_meV": null, "electron_polaron_mass_m_e": null, "hole_frohlich_coupling": null, "hole_polaron_binding_meV": null, "hole_polaron_mass_m_e": null, "mean_longitudinal_polar_phonon_meV": null}, "ground_state": {"method": "r²SCAN", "program": "dft", "energy_above_hull_meV_per_atom": 0, "magnetic_order": "none"}, "notes_on_the_results": {"notes": ["A vibration at Γ is imaginary, at 105i cm⁻¹, so the crystal would distort. That vibration's kinetic energy is 100% O.", "ε∞ is 3.43. What follows is for the undistorted crystal, and leaves out any vibration that stays imaginary with the long wave's own field. By the others, 1/ε∞ − 1/ε₀, as a mean over directions, is 0.237. The longitudinal polar modes that screen most lie between 35 and 138 meV. One mean stands for them only roughly. Of all this, only ε∞ counts as a value.", "Electrons, at Γ: the conductivity mass is 0.85, and α uses ⟨√m⟩² = 1.0. Summed over the polar modes, α is 3.48, and with a mean phonon of 69 meV the length √(ħ/2mω) is 7.4 Å. The polaron is bound by 254 meV, and its mass is 2.3. With the band's anisotropy, the coupling is taken to add to the polaron's mass as α = 4.12 would in a round band. By direction and band, the masses run from about 0.60 to 3.8 or more, so one mass stands for them only roughly. None of these numbers for the electrons counts as a value, since the crystal would distort.", "Holes, at Γ: the conductivity mass is 1.8, and α uses ⟨√m⟩² = 2.3, over 2 bands. Summed over the polar modes, α is 5.23, and with a mean phonon of 71 meV the length √(ħ/2mω) is 4.8 Å. The polaron is bound by 405 meV, and its mass is 11. With the band's anisotropy, the coupling is taken to add to the polaron's mass as α = 5.79 would in a round band. The bands' mixing, which is left out, would make the polaron heavier. By direction and band, the masses run from about 0.93 to 12 or more, so one mass stands for them only roughly. The polaron's mass is unsure, since at so strong a coupling it rises steeply with any error in α, and the carrier may trap itself. At 0.72 Å⁻¹ from this edge the band is still within 0.03 eV of it, where even the heaviest fitted mass would put it 0.16 eV away. So the band is flatter along that way than the model takes it to be, or has another valley there, and these carriers' values are rough. None of these numbers for the holes counts as a value, since the crystal would distort."]}, "run_times": {"this_property": ["r²SCAN DFPT Γ-point phonons, permittivity and Born charges with their ground state (16 atoms, 49 k-points, further k-points of its own for the field's response): 1.7 min on 4 vCPUs (Intel Xeon 6975P-C).", "r²SCAN single point with band energies (16 atoms, 49 k-points, bands at 56 k-points): 12 s on 16 vCPUs (Intel Xeon).", "Together these used 9.9 vCPU-minutes."]}}